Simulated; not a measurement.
{"formula": "Rb2TcBrCl5", "space_group": "I4mm", "property": "orbital make-up of the electronic states", "method": {"name": "r²SCAN+rVV10, with Löwdin's projections of the states", "program": "our DFT code", "known_error": "In our tests on 61 crystals, our DFT code and VASP agreed within 0.05 eV on a centre and 1 point on a share nine times in ten, but another choice of orbitals often changes a share by 10 to 60% of itself, and typically moves a centre by 0.1 eV, or by 0.3 for an early metal's d and 0.7 for a metal's p."}, "notes": ["Our DFT code projects the states on free atoms' orbitals, made orthogonal by Löwdin's method, and our own script averages over energy, so counts and shares are approximate.", "A shell's centre is the mean energy of the middle 80% of its filled states, over all its element's atoms, and its marks are the means around their 10% and 90% points. Its count includes its share of the bonds, so a formally empty shell has one too.", "Energies are from the valence-band top, and states are counted down to −12 eV, or −17 for Rb 4p, Br 4p and Cl 3p. A shell may have gaps between its marks, so its centre is a mean and needn't be a level. Weight in a distant band can pull a mark far out, and the centre too.", "The shares of the highest filled and the lowest empty state are means over any states that are degenerate with them. Those within 0.3 eV can differ, since a flatter band nearby can outweigh that state.", "The rest of the states lies in shells that aren't named, such as most elements' outer s, or in no orbital, as between the atoms. Most metals' empty p shells aren't projected on, so their neighbours' counts and shares take in part of that weight.", "These states are calculated without spin–orbit coupling, which would split Br 4p and Rb 4p.", "The remaining notes are on the crystal's structure and ground state.", "Without a U, the gap in r²SCAN+rVV10 of a compound with moments on an open d shell can be several times too narrow.", "r²SCAN+rVV10 can choose the wrong magnetic order, or give one to a crystal that really has none."], "values": {"filled_shells": {"Rb 4p": {"electrons_per_atom": 6.0, "centre_eV": -9.05, "lower_mark_eV": -9.1, "upper_mark_eV": -9.0}, "Tc 4d": {"electrons_per_atom": 5.1, "centre_eV": -2.75, "lower_mark_eV": -4.1, "upper_mark_eV": -0.2}, "Br 4p": {"electrons_per_atom": 5.4, "centre_eV": -1.49, "lower_mark_eV": -3.5, "upper_mark_eV": -0.4}, "Cl 3p": {"electrons_per_atom": 5.5, "centre_eV": -2.07, "lower_mark_eV": -3.9, "upper_mark_eV": -0.7}}, "shares_within_0.3_eV_of_the_valence_band_top_percent": {"Tc 4d": 44, "Cl 3p": 38, "Br 4p": 17, "the rest": 2}, "shares_within_0.3_eV_of_the_conduction_band_bottom_percent": {"Tc 4d": 78, "Cl 3p": 16, "Br 4p": 3, "the rest": 3}, "shares_of_the_highest_filled_state_percent": {"Cl 3p": 52, "Tc 4d": 48, "the rest": 1}, "shares_of_the_lowest_empty_state_percent": {"Tc 4d": 80, "Cl 3p": 15, "the rest": 5}}, "structure": {"cell": {"a": 7.058, "c": 9.954}, "sites": [["Rb", "4b", 0, 0.5, 0], ["Tc", "2a", 0, 0, 0.2509], ["Br", "2a", 0, 0, -0.0012], ["Cl", "2a", 0, 0, 0.4889], ["Cl", "8c", 0.2367, 0.2367, 0.2496]], "relaxed_in": "r²SCAN+rVV10", "starting_structure": "a calculated one from the Alexandria database"}, "ground_state": {"method": "r²SCAN+rVV10", "program": "our DFT code", "energy_above_hull_meV_per_atom": 4, "magnetic_order": "antiferromagnetic"}, "notes_on_the_results": {"notes": ["The highest energy at which Rb 4p holds most of the states is −8.98 eV, and the next band begins 4.45 eV above that."]}, "run_times": {"this_property": ["Our DFT code, r²SCAN+rVV10 single point with density of states (18 atoms, 48 k-points, 384-point k-mesh for the density of states, spin-polarised): 93 s on 16 vCPUs (Intel Xeon)."]}}